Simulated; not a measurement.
{"formula": "HoRhSn", "space_group": "P-62m", "property": "electron–phonon coupling and superconductivity", "method": {"name": "An attempt at harmonic phonons and their coupling to the electrons by linear response in r²SCAN, without spin–orbit coupling", "program": "our DFT code", "known_error": "In our tests, several metals that have been made had an imaginary phonon in PBEsol, and of the 48 that didn't, three had one in r²SCAN."}, "notes": ["The remaining notes are on the crystal's structure and ground state.", "Ho is calculated as trivalent, with its 4f electrons held in the core, so their moment and levels are left out. Its PAW file is pslibrary's, regenerated with an added f projector that was set by agreement with VASP.", "The ground state's values with spin–orbit coupling are our DFT code's without it, plus the changes that VASP finds in r²SCAN, since our DFT code can't add it with our PAW files that hold 4f electrons in the core."], "caution": "The crystal's structure or ground state is in some doubt; see the notes after the results.", "structure": {"cell": {"a": 7.555, "c": 3.746}, "sites": [["Ho", "3f", 0.4046, 0, 0], ["Rh", "1a", 0, 0, 0], ["Rh", "2d", "1/3", "2/3", 0.5], ["Sn", "3g", 0.7359, 0, 0.5]], "relaxed_in": "r²SCAN", "starting_structure": "a measured one from the Crystallography Open Database"}, "values": {"electron_phonon_coupling_lambda": null, "superconducting_temperature_without_4f_moments_K": null}, "ground_state": {"method": "r²SCAN", "program": "our DFT code", "energy_above_hull_meV_per_atom": 0, "magnetic_order_without_4f_moments": "none"}, "notes_on_the_results": {"notes": ["No value is given. In r²SCAN it has an imaginary harmonic phonon, of 2.0i meV at q = (0.5, 0, 0.33) in the reciprocal axes of the cell that is given. The crystal may distort, or be held by its atoms' own motion, or the functional may be wrong. A mode this small can also come from too few k-points. In that phonon, Sn has 42% of the atoms' mean square displacement, Rh 42% and Ho 15%. That displacement is 60% along c and 40% in the plane of a and b. Of the mean square motion between Sn and its nearest neighbours (Rh), 8% is along the bonds and the rest across them. The interpolated phonons have a larger imaginary one, of 2.5i meV, which may be a real instability or the interpolation's fault.", "The remaining notes are on the crystal's structure and ground state.", "Learned potentials relaxed some other structures of this formula and put them higher, and DFT didn't calculate them, so one may still be lower."]}, "run_times": {"this_property": ["Our DFT code, r²SCAN single point, 2 runs (9 atoms): 12 s (54 k-points) and 27 s (637 k-points) on 4 vCPUs (Intel Xeon).", "Our DFT code, r²SCAN relaxation (9 atoms, 250 k-points, 5 steps): 36 s on 4 vCPUs (Intel Xeon).", "Our DFT code, r²SCAN DFPT electron–phonon coupling with its ground state, Boltzmann resistivity and Eliashberg equations, completed despite an imaginary phonon (9 atoms, 324 k-points, 12-point q-mesh, 6,144-point fine k- and q-mesh): 14 min on 60 vCPUs (Intel Xeon).", "Together these used 14 vCPU-hours."]}}